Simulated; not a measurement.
{"property": "binding of a point defect to a dislocation", "host": "SiC", "host_structure": "zinc-blende", "dislocation": "90° Shockley partial", "burgers_vector": "1/6⟨112⟩, 1.78 Å long", "line": "⟨110⟩", "glide_plane": "{111}", "core": "C core", "form": "glide set, with the double-period reconstruction", "defect": "Ga in place of Si", "series": ["Substitutes for Si, and its vacancy, at the 90° Shockley partial (C core; double period) in 3C-SiC, by defect", "Ga in place of Si at the dislocations of 3C-SiC, by dislocation"], "definition": "The defect's energy in the perfect crystal less that at its best place found at the core, each over the same cell without it, so that a positive value means attraction. The defect is defined by the atoms added and removed, and may take any shape. The main value has the Fermi level at the middle of each method's own gap, and on each side the charge that HSE06 makes stable there, among those found. The cores' own bands keep their filling.", "cell": "A periodic cell of 576 atoms, 12.3 Å long along the line, has two straight dislocations of opposite sign, joined by a ribbon of intrinsic stacking fault. Each lies 15 Å from the nearest other, and the cell was strained to cancel its mean stress, except along the line. The two cores are chemically unlike. One dislocation takes the defect.", "method": "Plane-wave PAW DFT in our DFT code, at 0 K, with no vibrations or spin–orbit coupling. Every run has a cutoff of 330 eV (the middle of its fade, and below the program's default for many elements) and Gaussian smearing of 0.01 eV. r²SCAN relaxed the structures, at its own lattice. The values in HSE06 and a dielectric-dependent r²SCAN hybrid (15.3% exact exchange, which is 1/ε∞ in r²SCAN) are single points on those. Each supercell's energy follows our DFT code's search for lower electronic states, magnetic ones included. The reference is a perfect supercell of 576 atoms with the same length along the line. Forces are under 0.02 eV/Å, at the k-point (¼, ¼, ¼). Charged cells have Kumagai and Oba's correction, with r²SCAN's static permittivity (a mean of 9.8), and the two cells are aligned by the potential at the atoms farthest from the cores. A charge counts only where our own test finds its carriers bound to the defect, and not spread through the cell or along a core. A carrier that only a hybrid's own relaxation would trap is missed.", "search": "At the core the learned potential PET-MAD made 65 relaxations, from unlike sites and from random leaps. At each charge of the main search another learned potential relaxed 45 starts. DFT relaxed 16 structures: the lowest of those and some sites picked for their strain or bonding, and at other charges its own lowest and some with a bond opened. The perfect crystal was searched likewise, with 3 in DFT.", "known_errors": "This kind of calculation missed its small check against measurements. In Si, r²SCAN binds neutral O 44% and neutral B 90% more strongly than measured, and neutral Au 53% more weakly, though measurements average over sites. A weaker check of sites, mostly against images of nitride alloys, passed with 9 of 10: in eight cases in GaN, AlN and diamond (four from one experiment) r²SCAN puts the solute on the observed side of the core, as its size alone would, and in GaN it picks the dislocation that gathers more Al, but not the one that gathers more Mg. Binding energies in other hosts, and the charge levels, are unchecked. In 15 repeats, a cell with 1.8 times the atoms changed r²SCAN's binding by 0.025 eV (3%) on average, and by up to 0.08 eV (20%) for a charged dopant in GaAs. In 5, a longer line changed it by 0.016 eV (1%) on average. In 29 random cases, two searches from different seeds, one twice as wide and neither with exchanges of atoms, gave main values within 0.05 eV in 25. For a vacancy and an interstitial in SiC they differed by 0.6 and 0.7 eV (19 and 66%). In 6 cases the energy at some charge differed by over 0.1 eV, so the other charges and the levels are less sure. On 67 bindings in 14 semiconductors, r²SCAN in VASP differed by 0.024 eV (2%) on average, and at most by 0.18 eV (43%), for Cu in InP. That leaves out five in which VASP ended in another spin state, and those in which it gave no value. In 58 tests of r²SCAN, PBEsol and RPBE on small cells, these settings gave forces within 0.5% of those at 600 eV with the default cores.", "charge": {"at_the_core": -1, "in_the_perfect_crystal": -1}, "binding_energy_eV": {"r²SCAN": 0.53, "HSE06": 0.53, "dielectric-dependent r²SCAN hybrid": 0.55}, "agreement": "All find attraction. They span 0.02 eV, or 4% of their mean size.", "second_code": {"about": "r²SCAN single points on the same structures and k-points, in VASP at 520 eV with its own PAW files and from the same starting moments, with the charge −1 on both sides.", "binding_eV": {"VASP": 0.54, "our DFT code": 0.53}}, "by_charge": {"+1": {"r²SCAN at the core": "leaves holes in a band", "r²SCAN in the perfect crystal": "leaves holes in a band"}, "0": {"r²SCAN at the core": "4 C at 2.02–2.11 Å, 1.0 μB", "r²SCAN in the perfect crystal": "4 C at 1.99–2.03 Å, 1.0 μB", "binding_eV": {"r²SCAN": 0.78, "HSE06": 0.98}}, "−1": {"r²SCAN at the core": "4 C at 2.01–2.10 Å, 0.0 μB", "r²SCAN in the perfect crystal": "4 C at 2.00 Å, 0.0 μB", "binding_eV": {"r²SCAN": 0.53, "HSE06": 0.53}}}, "charge_levels": {"about": "Transitions between the charges that count, in eV above the perfect crystal's valence edge, so with no shallow, hydrogen-like ones. HSE06 has only the charges that r²SCAN makes stable in or near its gap, at the core or in the crystal. The core's are given only within the window in which the clean core stays neutral, as judged by the clean array's bands and by opening a bond to trap two carriers.", "r²SCAN": {"crystal's_gap": 1.72, "in_the_perfect_crystal": {"0/−1": 0.17}, "window": [0.52, 1.72], "at_the_core": "none found", "binding_eV_with_the_Fermi_level_at_the_window's_ends": [0.53, 0.53]}, "HSE06": {"crystal's_gap": 2.23, "in_the_perfect_crystal": {"0/−1": 0.25}, "window": [0.55, 2.23], "at_the_core": {"0/−1": 0.7}, "binding_eV_with_the_Fermi_level_at_the_window's_ends": [0.69, 0.53]}}, "by_place": {"about": "r²SCAN's binding at each unlike place that it relaxed, with the charge −1 there and in the perfect crystal.", "columns": ["x from the core's middle (Å)", "y", "the clean site's volume (% over the crystal's)", "nearest atoms", "binding (eV)"], "rows": [[1.9, 3.1, 6.6, "4 C at 2.01–2.10 Å", 0.53], [-0.8, 3.1, 5.5, "4 C at 1.99–2.09 Å", 0.48], [-2.8, 0.6, 6.5, "4 C at 1.96–2.10 Å", 0.42], [3.0, 0.7, 6.8, "4 C at 1.95–2.09 Å", 0.39], [-0.4, 0.6, 5.1, "4 C at 1.95–2.15 Å", 0.36], [-8.8, -6.9, 0.2, "4 C at 1.99–2.00 Å", -0.01, "between the dislocations"], [-1.7, -4.5, -4.6, "4 C at 1.93–1.98 Å", -0.41]]}, "structures_in_r²SCAN": {"about": "Of the main states. Atoms are given in Å from the guest, with z along the line, and at the core y normal to {111}. The crystal's nearest neighbours are 1.89 Å apart. A Löwdin charge depends on its basis, and suits only a comparison of the two places.", "clean_core": {"period_ang": 6.16, "in_6.16_ang_of_line": {"rings_of_3_4_5_or_7_atoms": {"5": 4, "7": 8}, "atoms_without_their_four_usual_neighbours": {"C bonded to 1 C and 3 Si": 4}}, "shortest_and_longest_bonds_ang": {"Si–C": [1.82, 2.01], "C–C": [1.68, 1.69]}, "least_and_greatest_bond_angle_deg": [92, 136]}, "at_the_core": {"ang_from_the_core's_middle": 3.6, "side": "away from the extra half-plane (stretched)", "clean_site's_Voronoi_volume_percent_over_the_crystal's": 6.6, "clean_site's_neighbours": {"C": 4}, "electron's_potential_energy_at_the_clean_site_over_the_far_atoms'_eV": -0.34, "nearest_atoms": "4 C at 2.01–2.10 Å", "ang_off_its_site": 0.02, "host_atoms_that_moved_over_0.3_bonds": 0, "Lowdin_charge_e": 0.54, "moment_added_to_the_cell_muB": 0.0, "charge_correction_eV": 0.1, "atoms": ["Ga 0.00 0.00 0.00", "C 1.05 -0.59 1.60", "C 1.08 -0.60 -1.62", "C 0.00 2.06 0.00", "C -1.99 -0.66 0.12", "Si 0.11 0.07 -3.06", "Si 1.16 -2.44 1.44", "Si -2.72 0.02 -1.46", "Si 0.11 0.07 3.09", "Si -0.89 2.62 -1.53", "Si -0.89 2.62 1.54", "Si 2.78 0.09 1.53", "Si 1.79 2.63 -0.01", "Si -2.74 0.02 1.64", "Si 2.80 0.10 -1.56", "Si 1.33 -2.45 -1.64", "C 0.35 -3.21 -0.23"]}, "in_the_perfect_crystal": {"nearest_atoms": "4 C at 2.00 Å", "ang_off_its_site": 0.0, "host_atoms_that_moved_over_0.3_bonds": 0, "Lowdin_charge_e": 0.53, "moment_added_to_the_cell_muB": 0.0, "charge_correction_eV": 0.1, "atoms": ["Ga 0.00 0.00 0.00", "C 0.94 -0.67 1.63", "C 0.94 -0.67 -1.63", "C 0.00 2.00 0.00", "C -1.88 -0.67 0.00", "Si 0.01 -0.01 3.08", "Si 0.01 -0.01 -3.08", "Si 1.77 2.53 0.00", "Si -1.79 -2.51 0.00", "Si -2.68 -0.01 1.53", "Si 2.66 -0.01 1.55", "Si -0.88 2.53 1.53", "Si 0.90 -2.51 1.55", "Si 2.66 -0.01 -1.55", "Si 0.90 -2.51 -1.55", "Si -2.68 -0.01 -1.53", "Si -0.88 2.53 -1.53"]}}, "run_times": ["r²SCAN relaxation of the host alone in the dipole's cell, with a search for lower electronic states, in our DFT code (576 atoms): 19 s on one H100.", "a search of a defect's sites and shapes, with the learned potential PET-MAD, 2 runs (576 atoms): 236 to 344 s each on 16 vCPUs (AMD EPYC).", "r²SCAN relaxation of the defect in the dipole's cell, with a search for lower electronic states, in our DFT code, 16 runs (576 atoms): 23 to 126 s each on one H100.", "relaxations with a learned potential, and not DFT, 6 runs (576 atoms): 3 to 15 s each on one shared H100.", "HSE06 single point of the defect in the dipole's cell, with a search for lower electronic states, in our DFT code, 2 runs (576 atoms): 33 to 41 s each on one H100.", "HSE06 single point of the host alone in the dipole's cell, with a search for lower electronic states, in our DFT code (576 atoms): 29 s on one H100.", "r²SCAN relaxation of carriers that the clean core traps, in the dipole's cell, with a search for lower electronic states, in our DFT code, 2 runs (576 atoms): 24 to 63 s each on one H100.", "dielectric-dependent r²SCAN hybrid single point of the defect in the dipole's cell, with a search for lower electronic states, in our DFT code (576 atoms): 41 s on one H100.", "dielectric-dependent r²SCAN hybrid single point of the host alone in the dipole's cell, with a search for lower electronic states, in our DFT code (576 atoms): 43 s on one H100.", "r²SCAN relaxation of the host alone in the perfect supercell, with a search for lower electronic states, in our DFT code (576 atoms): 245 s on 16 vCPUs (AMD EPYC).", "r²SCAN relaxation of the defect in the perfect supercell, with a search for lower electronic states, in our DFT code, 3 runs (576 atoms): 18 to 49 s each on one H100.", "HSE06 single point of the defect in the perfect supercell, with a search for lower electronic states, in our DFT code, 2 runs (576 atoms): 30 to 34 s each on one H100.", "HSE06 single point of the host alone in the perfect supercell, with a search for lower electronic states, in our DFT code (576 atoms): 29 s on one H200.", "dielectric-dependent r²SCAN hybrid single point of the defect in the perfect supercell, with a search for lower electronic states, in our DFT code (576 atoms): 46 s on one H100.", "dielectric-dependent r²SCAN hybrid single point of the host alone in the perfect supercell, with a search for lower electronic states, in our DFT code (576 atoms): 36 s on one H200."]}